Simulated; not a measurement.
{"formula": "Sr5Mg2In", "space_group": "Pbam", "property": "electric field gradients and quadrupole couplings", "method": {"name": "r²SCAN", "program": "dft", "known_error": "In our tests on 74 crystals, 83 quadrupole couplings of various elements lay typically 10% from the measured ones, and within 25% four times in five, though small ones can be far off."}, "notes": ["The gradients are for atoms at rest. Vzz is the tensor's principal value of largest size. A coupling is the size of eQVzz/h, for the isotope's tabulated quadrupole moment Q (Stone, IAEA, INDC(NDS)-0833, 2021). A site's number counts its element's sites in the structure's order.", "Spin–orbit coupling is left out, which can move the gradients at and beside In. In our tests it moved some heavy elements' by next to nothing, and Bi's in Bi₂Se₃ by over half."], "caution": "Some of these results are doubtful; see the notes after them.", "values": {"sites": {"Sr1": {"Vzz_1e21_V_per_m2": 1.97, "asymmetry": 0.96, "isotope": "87Sr", "quadrupole_coupling_size_MHz": 14.5, "highest_NQR_line_MHz": 2.23}, "Sr2": {"Vzz_1e21_V_per_m2": -3.25, "asymmetry": 0.96, "isotope": "87Sr", "quadrupole_coupling_size_MHz": 24.0, "highest_NQR_line_MHz": 3.68}, "Sr3": {"Vzz_1e21_V_per_m2": -1.16, "asymmetry": 0.69, "isotope": "87Sr", "quadrupole_coupling_size_MHz": 8.55, "highest_NQR_line_MHz": 1.37}, "Mg": {"Vzz_1e21_V_per_m2": 0.3, "asymmetry": 0.08, "isotope": "25Mg", "quadrupole_coupling_size_MHz": 1.46, "highest_NQR_line_MHz": 0.438}, "In": {"Vzz_1e21_V_per_m2": 7.07, "asymmetry": 0.28, "Vzz_axis": "at 43° to its shortest bond (to Sr)", "isotope": "115In", "quadrupole_coupling_size_MHz": 132, "highest_NQR_line_MHz": 21.9}}}, "structure": {"cell": {"a": 7.58, "b": 14.605, "c": 5.853}, "sites": [["Sr", "2a", 0, 0, 0], ["Sr", "4g", 0.1279, 0.2788, 0], ["Sr", "4h", 0.1625, 0.6018, 0.5], ["Mg", "4h", 0.1398, 0.8638, 0.5], ["In", "2c", 0, 0.5, 0]], "relaxed_in": "r²SCAN", "starting_structure": "a calculated one from the Alexandria database"}, "ground_state": {"method": "r²SCAN", "program": "dft", "energy_above_hull_meV_per_atom": 67, "magnetic_order": "none"}, "notes_on_the_results": {"notes": ["By Löwdin's projections, In's p orbital along the axis of Vzz holds 0.83 electrons, and the two across it 0.91 each on average. These counts move charge from anions to cations, so they compare only between sites with like neighbours, and to about 0.03 electron. In our tests an imbalance of under 0.2 electron followed the gradient poorly.", "At Sr1, Sr2, Sr3 and Mg, a coarser mesh of k-points may change the gradient by up to a quarter, or by 0.04 × 10²¹ V/m² where it is small.", "Where the asymmetry is near 1, Vzz's sign and axis say little."]}, "run_times": {"this_property": ["r²SCAN single point with electric field gradients, 2 runs (16 atoms): 14 s (168 k-points) and 20 s (288 k-points) on 16 vCPUs (AMD EPYC).", "r²SCAN single point (16 atoms, 168 k-points): 22 s on 16 vCPUs (AMD EPYC).", "Together these used 15 vCPU-minutes."]}}